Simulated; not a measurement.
{"formula": "Mo2FeB2", "space_group": "P4/mbm", "property": "phonon-limited electrical resistivity", "method": {"name": "An attempt at harmonic phonons and their coupling to each spin's electrons by linear response in PBEsol, without spin–orbit coupling", "program": "dft", "known_error": "It leaves out magnons and disorder of the spins, and in our tests it gave 0.24 to 0.79 times the measured resistivities of seven magnets that are ordered at 300 K, and Fe's current a polarisation of 21%, against 77% measured in a film (arXiv:2412.20531)."}, "notes": ["It's in PBEsol since the DFT code's linear response in r²SCAN doesn't take magnets.", "The remaining notes are on the crystal's structure and ground state.", "r²SCAN can give a metal moments that are too large, or that the real one lacks, and can choose the wrong order."], "caution": "The crystal's structure or ground state is in some doubt; see the notes after the results.", "structure": {"cell": {"a": 5.797, "c": 3.13}, "sites": [["Mo", "4g", 0.1775, 0.6775, 0], ["Fe", "2b", 0, 0, 0.5], ["B", "4h", 0.3889, 0.8889, 0.5]], "relaxed_in": "r²SCAN", "starting_structure": "a calculated one from the Materials Project"}, "values": {"resistivity_300K_microohm_cm": null}, "ground_state": {"method": "r²SCAN", "program": "dft", "energy_above_hull_meV_per_atom": 0, "magnetic_order": "antiferromagnetic"}, "notes_on_the_results": {"notes": ["No value is given. In PBEsol it has an imaginary harmonic phonon, of 6.3i meV at Γ, as folded into the magnetic cell's zone. In this magnetic order the crystal may distort, or be held by its atoms' own motion, or the functional may be wrong. In that phonon, Fe has 78% of the atoms' mean square displacement and Mo 22%. That displacement is 78% along c and 22% in the plane of a and b. Of the mean square motion between Fe and its nearest neighbours (B), nearly all is across the bonds. The run stops at the first phonon past about 2.5i meV, so any that it hadn't reached may be more strongly imaginary. For the linear response, the crystal was first relaxed again in PBEsol, where its volume is 2.7% smaller. The moments within its atoms' spheres are 30% below the ground state's.", "The remaining notes are on the crystal's structure and ground state.", "Learned potentials relaxed some other structures of this formula and put them higher, and DFT didn't calculate them, so one may still be lower."]}, "run_times": {"this_property": ["PBEsol single point (20 atoms, 48 k-points, spin-polarised): 11 s on 4 vCPUs (AMD EPYC).", "PBEsol single point (20 atoms, 432 k-points, spin-polarised): 14 s on 16 vCPUs (AMD EPYC).", "PBEsol relaxation (20 atoms, 192 k-points, spin-polarised, 6 steps): 18 s on 16 vCPUs (AMD EPYC).", "PBEsol DFPT electron–phonon coupling with its ground state and Boltzmann resistivity, stopped early after an imaginary phonon (20 atoms, 216 k-points, 8-point q-mesh, spin-polarised): 7.9 min on 60 vCPUs (Intel Xeon).", "Together these used 8.1 vCPU-hours."]}}